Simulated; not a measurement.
{"formula": "Nb2Se9", "space_group": "P-1", "property": "Seebeck coefficient against doping and temperature", "of": {"carriers": "holes"}, "method": {"name": "Boltzmann equation at a constant relaxation time, on r²SCAN's bands with spin–orbit coupling and without rVV10", "program": "The DFT code and BoltzTraP2 26.3.1", "known_error": "In our tests on 18 doped crystals with gaps under 1 eV in r²SCAN, it missed 76 measured coefficients by 24 μV/K in the median, and nine in ten by under 100. Our checks add no k-points between the lines that a note describes, so a value can occasionally be off by several times what they show, above all where many bands cross near an edge, as in a supercell."}, "notes": ["Each mass is that of one parabolic band with as many holes and the same conductivity or Seebeck coefficient. Those are of the holes alone, and count the undoped crystal's own among them.", "The values without an axis are for grains of all orientations side by side. In so low a symmetry the axes are the conductivity's principal ones, which are found anew at each doping and temperature.", "While one sign of carrier conducts, the coefficient depends on how the relaxation time changes with energy, and not on its length. The second set of values has scattering in proportion to the density of states, which in doped crystals missed measurements by more, nearly always falling short, and sometimes had the wrong sign.", "The highest power factor is sought among the dopings of 10¹⁷ to 10²¹ per cm³ that give the coefficient the carriers' own sign, and leave the Fermi level within 0.5 eV of the gap.", "Doping only moves the Fermi level in the static crystal's bands, which is crude at 10²¹ per cm³. Phonon drag and polarons are left out, and whether the crystal can be so doped or so heated isn't calculated."], "caution": "Some of these results are doubtful; see the notes after them.", "structure": {"cell": {"a": 8.213, "b": 8.351, "c": 8.464, "alpha": 98.83, "beta": 94.66, "gamma": 91.96}, "sites": [["Nb", "2i", 0.0838, 0.1375, 0.1023], ["Nb", "2i", 0.4109, 0.4022, 0.3626], ["Se", "2i", 0.0515, 0.5936, 0.7793], ["Se", "2i", 0.0759, 0.8405, 0.1747], ["Se", "2i", 0.1089, 0.2878, 0.4146], ["Se", "2i", 0.1666, 0.0258, 0.8104], ["Se", "2i", 0.2303, 0.4265, 0.0884], ["Se", "2i", 0.311, 0.6824, 0.5046], ["Se", "2i", 0.4046, 0.0954, 0.1913], ["Se", "2i", 0.4646, 0.3039, 0.6445], ["Se", "2i", 0.4734, 0.6889, 0.917]], "relaxed_in": "r²SCAN+rVV10", "starting_structure": "a calculated one from the Materials Project"}, "values": {"net_doping_per_cm3": [1e+18, 1e+19, 1e+20, 1e+21], "seebeck_coefficient_microvolt_per_K": {"300 K": [678, 480, 285, 109], "600 K": [693, 546, 349, 152], "900 K": [-333, 254, 364, 165]}, "seebeck_coefficient_with_scattering_by_density_of_states_microvolt_per_K": {"300 K": [615, 417, 224, 76], "600 K": [622, 524, 329, 152], "900 K": [-446, 84, 359, 174]}, "seebeck_coefficient_by_axis_microvolt_per_K": {"best conducting": {"300 K": [666, 469, 275, 110], "600 K": [733, 550, 352, 159], "900 K": [-535, 356, 372, 172]}, "second": {"300 K": [684, 486, 291, 99], "600 K": [645, 550, 353, 160], "900 K": [123, -42, 371, 170]}, "third": {"300 K": [706, 508, 308, 114], "600 K": [634, 532, 334, 120], "900 K": [-4, 412, 325, 135]}}, "conductivity_over_relaxation_time_1e18_per_ohm_m_s": {"300 K": [0.0068, 0.068, 0.66, 5.0], "600 K": [0.0046, 0.045, 0.44, 3.8], "900 K": [0.048, 0.049, 0.35, 3.1]}, "conductivity_over_relaxation_time_by_axis_1e18_per_ohm_m_s": {"best conducting": {"300 K": [0.012, 0.12, 1.2, 8.6], "600 K": [0.008, 0.078, 0.77, 6.7], "900 K": [0.096, 0.076, 0.62, 5.6]}, "second": {"300 K": [0.0044, 0.044, 0.43, 3.4], "600 K": [0.0031, 0.03, 0.29, 2.6], "900 K": [0.03, 0.042, 0.23, 2.1]}, "third": {"300 K": [0.0037, 0.037, 0.37, 3.0], "600 K": [0.0029, 0.026, 0.26, 2.1], "900 K": [0.018, 0.029, 0.18, 1.5]}}, "undoped_seebeck_coefficient_microvolt_per_K": {"600 K": -530, "900 K": -396}, "undoped_seebeck_coefficient_with_scattering_by_density_of_states_microvolt_per_K": {"600 K": -678, "900 K": -480}, "undoped_seebeck_coefficient_by_axis_microvolt_per_K": {"best conducting": {"600 K": -781, "900 K": -558}, "second": {"600 K": 6, "900 K": 16}, "third": {"600 K": -77, "900 K": -64}}, "undoped_conductivity_over_relaxation_time_1e18_per_ohm_m_s": {"600 K": 0.0019, "900 K": 0.053}, "undoped_conductivity_over_relaxation_time_by_axis_1e18_per_ohm_m_s": {"best conducting": {"600 K": 0.0038, "900 K": 0.11}, "second": {"600 K": 0.0012, "900 K": 0.029}, "third": {"600 K": 0.00069, "900 K": 0.018}}, "undoped_carriers_of_each_sign_per_cm3": {"600 K": 8.6e+16, "900 K": 2.8e+18}, "fermi_level_below_the_valence_band_top_eV": {"300 K": [-0.14, -0.08, -0.02, 0.06], "600 K": [-0.35, -0.23, -0.11, 0.03], "900 K": [-0.47, -0.38, -0.21, -0.01]}, "conductivity_mass_in_electron_masses": {"300 K": [4.1, 4.2, 4.3, 5.6], "600 K": [6.3, 6.3, 6.4, 7.4], "900 K": [8.1, 8.1, 8.2, 9.2]}, "seebeck_mass_in_electron_masses": {"300 K": [4.2, 4.2, 4.2, 4.0], "600 K": [3.5, 3.5, 3.5, 3.1], "900 K": [2.7, 2.7, 2.7, 2.3]}, "highest_power_factor_over_relaxation_time_1e10_W_per_m_K2_s": {"300 K": 7.2, "600 K": 9.3, "900 K": 8.7}, "doping_at_that_power_factor_per_cm3": {"300 K": 4e+20, "600 K": 6e+20, "900 K": 7e+20}, "seebeck_coefficient_at_that_power_factor_microvolt_per_K": {"300 K": 173, "600 K": 192, "900 K": 197}, "gap_of_these_bands_eV": 0.91}, "ground_state": {"method": "r²SCAN+rVV10", "program": "dft", "energy_above_hull_meV_per_atom": 0, "magnetic_order": "none"}, "notes_on_the_results": {"notes": ["The undoped crystal's own electrons and holes change the coefficient by 10 μV/K or more up to 10¹⁸ per cm³ at 600 K and up to 10¹⁹ at 900 K, and the second set's often at heavier doping and lower temperature too. Those values, of which some even have their sign reversed, hang on the gap, and on giving electrons and holes the same relaxation time. r²SCAN usually makes a gap too narrow. HSE06 gives these bands a gap of 1.48 eV.", "The bands have a gap of 0.91 eV, against a gap of 0.91 eV without spin–orbit coupling.", "Within 0.3 eV of their top, the valence bands have maxima at the zone-boundary point k = (0, 0.5, −0.5) (one valley) and at a point near k = (0.29, −0.42, 0.52) (2 valleys, 0.08 eV lower). Here k is in the reciprocal axes of the conventional cell. Valleys with a barrier of under 15 meV between them count as one. Where two bands cross, the interpolation can make the crossing look like a valley.", "The sums count the calculated bands' states within 1.2 eV of the band edges, with BoltzTraP2's limit on the Fermi function's argument (fd._FD_XMAX) set to 60. For the second set, our script finds the mean squared velocity at each energy in bins of 0.005 meV, on up to eight randomly shifted k-meshes.", "BoltzTraP2 interpolated the bands from 1,908 k-points that symmetry leaves distinct, and misses further points near the edges by about 1 meV. The crystal's lattice planes lie up to 8.3 Å apart, so each k-point near a band edge was put on a line of 16 across the zone, at right angles to those planes. As a check, the sums were repeated with lines of half as many, and with a Fourier series that is smoother from one line to the next, each time with other random shifts. That changes the given tables of Seebeck coefficients and conductivities by 3% or less, with a coefficient's size taken as at least 86 μV/K and at most 500.", "The undoped values hang on the gap, and the coefficient above all on the assumption that electrons and holes have the same relaxation time. At 600 K they hold only for a perfect crystal, since a real one's defects can outnumber so few carriers. At 300 K so few carriers cross the gap that they aren't given.", "The remaining notes are on the crystal's structure and ground state.", "At its size, the gap in r²SCAN+rVV10 is typically 20 to 40% too narrow, by our tests, and can be under half the real one."]}, "run_times": {"this_property": ["r²SCAN single point, 2 runs (22 atoms): 9 s (3×3×3 k-mesh) and 18 s (80 k-points) on 16 vCPUs (AMD EPYC).", "r²SCAN single point with band energies, 3 runs (22 atoms, 48 k-points): from 22 s (bands at 30 k-points) to 52 s (bands at 151 k-points) on 16 vCPUs (AMD EPYC), summing to 1.7 min.", "r²SCAN+SOC single point with band energies, 18 runs (22 atoms, 36 k-points): from 1.9 min (bands at 42 k-points) to 22 min (bands at 113 k-points) on 16 vCPUs, summing to 1.8 h.", "BoltzTraP2, band interpolation and Boltzmann transport, 3 runs (22 atoms, 15 bands): from 22 s to 32 s (both of those: 1,908 irreducible k-points) on 4 vCPUs (Intel Xeon), summing to 78 s.", "BoltzTraP2, band interpolation and search for valleys (22 atoms, 15 bands, 434 irreducible k-points): 3 s on 4 vCPUs (AMD EPYC).", "Together these used 30 vCPU-hours."]}}